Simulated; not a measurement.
{"formula": "YbIrGe3", "space_group": "I4mm", "property": "orbital make-up of the electronic states", "method": {"name": "r²SCAN, with Löwdin's projections of the states", "program": "our DFT code", "known_error": "In our tests on 61 crystals, our DFT code and VASP agreed within 0.05 eV on a centre and 1 point on a share nine times in ten, but another choice of orbitals often changes a share by 10 to 60% of itself, and typically moves a centre by 0.1 eV, or by 0.3 for an early metal's d and 0.7 for a metal's p."}, "notes": ["Our DFT code projects the states on free atoms' orbitals, made orthogonal by Löwdin's method, and our own script averages over energy, so counts and shares are approximate.", "A shell's centre is the mean energy of the middle 80% of its filled states, over all its element's atoms, and its marks are the means around their 10% and 90% points. Its count includes its share of the bonds, so a formally empty shell has one too.", "Energies are from the Fermi level, and states are counted down to −12 eV, or −17 for Yb 5d, Ge 4s and Ge 4p. A shell may have gaps between its marks, so its centre is a mean and needn't be a level. Weight in a distant band can pull a mark far out, and the centre too.", "Densities of states are of both spins, and are converged to about 5%, except beside narrow peaks and in dips. Those at the Fermi level are averaged over about 0.1 eV, so beside a steep edge they take in its tail.", "The rest of the states lies in shells that aren't named, such as most elements' outer s, or in no orbital, as between the atoms. Most metals' empty p shells aren't projected on, so their neighbours' counts and shares take in part of that weight.", "The d shell of Yb is wide enough to take in part of the neighbours' states, so its weight in the filled states and at the Fermi level can be too high.", "These states are calculated without spin–orbit coupling, which would split Ir 5d and Yb 4f.", "The remaining notes are on the crystal's structure and ground state.", "r²SCAN binds trivalent Yb too weakly, by about 0.6 eV for each Yb atom beyond its usual error, and divalent YbCl₂ by 0.4, in our tests against measurement. It also puts Yb's filled 4f levels too high, which narrows the gap of a compound of divalent Yb or closes it."], "caution": "The crystal's structure or ground state is in some doubt; see the notes after the results.", "values": {"filled_shells": {"Yb 5d": {"electrons_per_atom": 1.9, "centre_eV": -4.37, "lower_mark_eV": -10.7, "upper_mark_eV": -0.7}, "Yb 4f": {"electrons_per_atom": 13.7, "centre_eV": -0.37, "lower_mark_eV": -0.5, "upper_mark_eV": -0.3}, "Ir 5d": {"electrons_per_atom": 8.1, "centre_eV": -3.4, "lower_mark_eV": -5.7, "upper_mark_eV": -1.4}, "Ge 4s": {"electrons_per_atom": 1.4, "centre_eV": -8.76, "lower_mark_eV": -11.9, "upper_mark_eV": -2.8}, "Ge 4p": {"electrons_per_atom": 2.6, "centre_eV": -3.8, "lower_mark_eV": -8.4, "upper_mark_eV": -0.9}}, "states_at_the_fermi_level_per_eV_per_atom": 0.44, "mean_states_per_eV_per_atom_in_ranges_from_the_fermi_level": {"−1.5 to 0 eV": 2.25, "−0.3 to 0 eV": 1.68, "0 to 0.3 eV": 0.37, "0 to 1.5 eV": 0.3}, "shares_at_the_fermi_level_percent": {"Yb 4f": 40, "Ge 4p": 27, "Ir 5d": 14, "Yb 5d": 9, "Ge 4s": 6, "the rest": 5}, "states_at_the_fermi_level_per_eV_per_atom_of_its_element": {"Yb 5d": 0.2, "Yb 4f": 0.88, "Ir 5d": 0.3, "Ge 4s": 0.041, "Ge 4p": 0.19}}, "structure": {"cell": {"a": 4.373, "c": 9.983}, "sites": [["Yb", "2a", 0, 0, 0], ["Ir", "2a", 0, 0, 0.3475], ["Ge", "2a", 0, 0, 0.5835], ["Ge", "4b", 0, 0.5, 0.2404]], "relaxed_in": "r²SCAN", "starting_structure": "a calculated one from the Open Quantum Materials Database"}, "ground_state": {"method": "r²SCAN", "program": "our DFT code", "energy_above_hull_meV_per_atom": 24, "magnetic_order": "none"}, "notes_on_the_results": {"notes": ["Within 1.5 eV of the Fermi level the density of states, per eV and atom and averaged over about 0.1 eV, is highest (11.64) at −0.35 eV. It stays above half of that from −0.47 to −0.28 eV. Within 1.5 eV of the Fermi level it is lowest (0.20) at the upper end of that range.", "The remaining notes are on the crystal's structure and ground state.", "Spin–orbit coupling takes the ground state's density of states at the Fermi level from 0.44 to 0.78 per eV per atom. So large a change may come from a sharp peak, and is then unreliable."]}, "run_times": {"this_property": ["Our DFT code, r²SCAN single point with density of states (5 atoms, 9×9×9 k-mesh, 16×16×16 k-mesh for the density of states): 84 s on 4 vCPUs (Intel Xeon)."]}}